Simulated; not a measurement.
{"formula": "NaBa4Bi3O12", "space_group": "Im-3m", "property": "band gap under pressure", "method": {"name": "r²SCAN, from cells of slightly less and more volume with the shape and atoms relaxed, at 0 K", "program": "dft", "known_error": "In our tests of r²SCAN on nine mostly stiff crystals without moments, the gap's dE/d ln V was on average 1.0 eV from the measured one and its dE/dP 7 meV per GPa, though a soft crystal's error per GPa can be many times that."}, "notes": ["The slopes leave out spin–orbit coupling, which can change them.", "The remaining notes are on the crystal's structure and ground state.", "The gap in r²SCAN is typically 20 to 30% too narrow, by our tests."], "structure": {"cell": {"a": 8.559}, "sites": [["Na", "2a", 0, 0, 0], ["Ba", "8c", 0.25, 0.25, 0.25], ["Bi", "6b", 0, 0.5, 0.5], ["O", "12d", 0.25, 0, 0.5], ["O", "12e", 0.2663, 0, 0]], "relaxed_in": "r²SCAN", "starting_structure": "a calculated one from the Materials Project"}, "values": {"gap_slope_with_pressure_meV_per_GPa": 43.6, "gap_slope_with_log_volume_eV": -4.49, "least_direct_gap_slope_with_log_volume_eV": null, "hydrostatic_bulk_modulus_GPa": 103}, "ground_state": {"method": "r²SCAN", "program": "dft", "energy_above_hull_meV_per_atom": 0, "band_gap_eV": 1.12, "band_gap_with_spin_orbit_eV": 1.15, "magnetic_order": "none"}, "notes_on_the_results": {"notes": ["With 2% less and more volume (steps of 0.02 in ln V), and the shape and atoms relaxed, the pressure changes by +2.16 and −1.96 GPa, which is a bulk modulus of 103 GPa.", "The r²SCAN gap changes by +91 meV when squeezed and by −88 meV when stretched, so dE/d ln V is −4.49 eV and dE/dP is 43.6 meV per GPa.", "The least direct gap is given no slope, since the cell folds the bands of a smaller one."]}, "run_times": {"this_property": ["r²SCAN relaxation in a fixed cell, 3 runs (20 atoms, 5×5×5 k-mesh): from 9 s (2 steps) to 10 s (3 steps) on 16 vCPUs (AMD EPYC), summing to 29 s.", "r²SCAN single point with band energies, 3 runs (20 atoms, 3×3×3 k-mesh, bands at 9 k-points): 15 to 17 s each on 4 vCPUs (AMD EPYC), summing to 49 s.", "Together these used 11 vCPU-minutes."]}}